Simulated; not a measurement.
{"molecule": "SiMeF2", "what": "The cross section and rate for the ionisation of difluoro(methyl)silicon by electrons, with its polarisability, in the gas", "formula": "CH3F2Si", "ligands": {"Me": "methyl"}, "about": "Each species is calculated as one molecule in vacuum, in its lowest form found. Molecules are chosen to fill series, and some have never been made.", "series": ["The ions of MMeF2, in the gas", "The ions of SiF2X, in the gas", "The ions of SiMeX2, in the gas", "The ions of SiMeₙF2, in the gas", "The ions of SiMe₃₋ₙFₙ, in the gas", "The ions of SiMeFₙ, in the gas"], "method": {"structure": "The lowest form found of the neutral, a doublet, from starts that the learned potential OrbMol-v2 proposed. It was relaxed in ωB97X-D3(BJ), in PySCF.", "cross_section": "The binary-encounter-Bethe (BEB) model of Kim and Rudd (Phys. Rev. A 50, 3954), a formula with no fitted constant, on the binding and kinetic energies of Hartree–Fock orbitals from PySCF 2.15.1. Those are in def2-TZVP. The level with the largest share (96%) of the orbital that ωB97X-D3(BJ)'s ion lacks is moved to ωB97M-V's vertical ionisation energy, as is any that lies above that, and the others keep Hartree–Fock's energies, which are often too deep. The rates depend strongly on those levels, so they're rougher than the peak. It's the total over all the ions that a collision gives, but leaves out excitation followed by autoionisation. Orbitals of like energies are listed together. Atoms beyond Ne have that basis uncontracted, and SBKJC core potentials, after Huo and Kim (Chem. Phys. Lett. 319, 576). Ionisation from those cores is left out.", "on_G₀W₀'s_levels": "The same sum, on ωB97X-D3(BJ)'s orbitals in that basis, with their binding energies from PySCF's G₀W₀ (density-fitted, by analytic continuation), and with no level moved. Each estimates a band of the photoelectron spectrum, without spin–orbit coupling, though beyond about 20 eV a real band often breaks up into satellites. Levels that DFT puts deeper than 40 eV only keep DFT's energies, and are marked so. A level's make-up is Löwdin's, in the free atoms' orbitals. Each spin has levels of its own, which only roughly stand for the ion's multiplets.", "dipole_and_polarisability": "ωB97M-V without its VV10 term, in PySCF, with all electrons in x2c-TZVPPall and diffuse functions. The polarisability is the electronic part alone, from the dipole in small static fields."}, "checks_against_measurements": ["On 13 measured peak cross sections of main-group molecules (etchants, CO2 and halides of Si, Ga, Ge and Sn), BEB on Hartree–Fock's levels is off by a mean of 1.54 Å² (20.6%), and it misses the limits that were set beforehand (20% in values, 50% in their differences, and 85% of those with the right sign). Its mean signed error is -9.8%, and its largest is 3.71 Å². Its differences between related molecules are 38% off, and 10 of the 11 that are clearly not zero have the right sign. On those 13, BEB on G₀W₀'s levels is off by 22.7%, and misses the limits too. On 7 more (alcohols, oxides of nitrogen and C2H2), which are too few to judge, the two are off by 12.5% and 20.6%, or 16.1% and 19.5% with a rough value for SiMe4.", "The rates, and the cross sections away from the peak, aren't checked.", "On 240 measured photoelectron bands up to 20 eV, of 50 small closed-shell molecules with no metal (matched in order), G₀W₀ is off by a mean of 0.24 eV (1.6%) and at most 1.0 eV, which passes the limit of 3% that was set beforehand. On 58 measured first bands of closed shells, many with heavy atoms, G₀W₀ is off by a mean of 0.15 eV (1.3%) and at most 0.5 eV, which passes the limit of 3% that was set beforehand. Radicals' aren't checked.", "On 16 measured polarisabilities (of hydrides, halides, three metallocenes and OsO4), ωB97M-V is off by a mean of 0.31 Å³ (3.6%), which passes the limit of 6% that was set beforehand, as do its trends. It had no case like this one, so this counts as unchecked."], "vertical_ionisation_energy_eV": {"ωB97M-V": 8.8, "PBE0-D3(BJ)": 9.03, "r²SCAN-D4": 9.02, "B2GP-PLYP-D3(BJ)": 8.96, "CCSD(T)": 8.97}, "Hartree–Fock_orbitals_[binding_eV,kinetic_eV,electrons]": [[10.0, 27.0, 1, "moved to the ionisation energy"], [13.7, 34.3, 1], [14.7, 37.1, 1], [15.7, 28.3, 4], [17.5, 83.9, 3], [18.2, 78.9, 2], [18.7, 74.7, 3], [19.4, 78.9, 2], [21.0, 68.7, 1], [21.4, 65.3, 1], [26.4, 32.4, 2], [43.3, 102.6, 4], [305.6, 435.8, 2], [715.4, 1013.4, 4]], "BEB_cross_section_Å²": {"10 eV": 0.121, "12 eV": 0.321, "15 eV": 0.617, "20 eV": 1.71, "30 eV": 4.03, "50 eV": 6.25, "70 eV": 6.98, "100 eV": 7.1, "200 eV": 6.03, "500 eV": 3.75, "1000 eV": 2.33}, "its_peak": {"eV": 90, "Å²": 7.13}, "BEB_rate_coefficient_for_Maxwellian_electrons_m³_per_s": {"kT = 2 eV": {"value": 1.6e-16, "with_the_methods'_highest_and_lowest_ionisation_energies": [1.4e-16, 1.6e-16]}, "kT = 3 eV": {"value": 1.1e-15, "with_the_methods'_highest_and_lowest_ionisation_energies": [1e-15, 1.1e-15]}, "kT = 5 eV": {"value": 7e-15, "with_the_methods'_highest_and_lowest_ionisation_energies": [6.7e-15, 7e-15]}, "kT = 10 eV": {"value": 4e-14, "with_the_methods'_highest_and_lowest_ionisation_energies": [3.9e-14, 4e-14]}}, "on_G₀W₀'s_levels": {"G₀W₀_levels_[binding_eV,kinetic_eV,electrons,make-up]": [[9.2, 30.5, 1, "43% Si 3p, 24% Si 3s"], [13.1, 42.4, 1, "52% C 2p, 24% F 2p"], [13.7, 45.7, 1, "47% C 2p, 30% F 2p"], [14.9, 58.0, 2, "49% F 2p, 29% C 2p"], [15.0, 34.0, 2, "52% C 2p, 32% H 1s"], [15.5, 76.8, 2, "82% F 2p"], [15.8, 66.3, 2, "70% F 2p"], [16.5, 69.3, 3, "80% F 2p"], [16.7, 66.6, 1, "77% F 2p"], [17.5, 78.5, 2, "88% F 2p"], [19.2, 64.7, 2, "70% F 2p"], [23.5, 33.2, 2, "51% C 2s, 34% H 1s"], [37.2, 103.9, 3, "87% F 2s"], [37.7, 100.1, 1, "84% F 2s"], [279.7, 435.5, 2, "99% C 1s", "DFT's"], [673.7, 1012.9, 4, "100% F 1s", "DFT's"]], "BEB_cross_section_Å²": {"10 eV": 0.0636, "12 eV": 0.233, "15 eV": 0.548, "20 eV": 1.97, "30 eV": 4.53, "50 eV": 6.94, "70 eV": 7.73, "100 eV": 7.86, "200 eV": 6.68, "500 eV": 4.15, "1000 eV": 2.57}, "its_peak": {"eV": 90, "Å²": 7.89}, "BEB_rate_coefficient_for_Maxwellian_electrons_m³_per_s": {"kT = 2 eV": 1.3e-16, "kT = 3 eV": 1e-15, "kT = 5 eV": 7.4e-15, "kT = 10 eV": 4.4e-14}, "agreement": "Its first level, at 9.23 eV, is 5% above ωB97M-V's vertical ionisation energy. Its peak is 11% above that on Hartree–Fock's levels, and its rate at kT = 3 eV is 6% below theirs."}, "in_ωB97M-V": {"dipole_moment_D": 2.19, "mean_polarisability_Å³": 6.21}, "atoms_in_ωB97X-D3(BJ)_Å": "Si 0.000 0.000 0.000; C 0.976 -1.163 -1.082; H 1.970 -0.758 -1.281; H 0.443 -1.286 -2.029; H 1.079 -2.138 -0.601; F -1.472 -0.604 0.200; F -0.191 1.387 -0.783", "run_times": ["ωB97X-D3(BJ) relaxations of a neutral species, with its vibrations, and its single points in four functionals and with spin–orbit coupling, and its ions at that structure, its Hartree–Fock orbitals and its dipole in small fields, in PySCF (7 atoms): 290 s on 4 vCPUs (AMD EPYC).", "ωB97X-D3(BJ) single points of a neutral and its cation, with the neutral's Hartree–Fock orbitals and G0W0 levels, in PySCF (7 atoms): 28 s on 4 vCPUs (AMD EPYC)."]}